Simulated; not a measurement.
{"formula": "Zn2As2O7", "space_group": "C2/c", "property": "point defect", "of": {"defect": "As on Zn's site", "site": ["Zn", "8f", 0.0158, 0.1853, 0.0377]}, "method": {"name": "HSE06 supercell at one k-point, with the atoms held where r²SCAN left them after a search in PBEsol, and corrected for its size", "program": "VASP 6.6.1, with our DFT code for the band gap and the permittivities, and pydefect 0.10.1 for the correction"}, "notes": ["Only the nearest neighbours are listed, so longer bonds may be left out.", "The remaining notes are on the crystal's structure and ground state.", "The gap in r²SCAN is typically 20 to 30% too narrow, by our tests."], "caution": "Some of these results are doubtful; see the notes after them.", "values": {"host_band_gap_eV": 4.19, "stable_charges": null, "transition_levels": [{"charges": "+3/+1", "above_valence_band_eV": null, "below_conduction_band_eV": null}, {"charges": "+1/0", "above_valence_band_eV": null, "below_conduction_band_eV": null}]}, "structure": {"cell": {"a": 20.171, "b": 8.422, "c": 9.659, "beta": 100.04}, "sites": [["Zn", "8f", 0.0158, 0.1853, 0.0377], ["Zn", "8f", 0.164, 0.3152, 0.1651], ["Zn", "8f", 0.1845, 0.3136, 0.7078], ["As", "8f", 0.0684, 0.4832, 0.8679], ["As", "8f", 0.0984, 0.0017, 0.3135], ["As", "8f", 0.2408, 0.0186, 0.539], ["O", "4e", 0, 0.5942, 0.25], ["O", "8f", 0.0315, 0.0123, 0.8956], ["O", "8f", 0.0517, 0.3473, 0.4411], ["O", "8f", 0.0861, 0.3337, 0.984], ["O", "8f", 0.0925, 0.1597, 0.2056], ["O", "8f", 0.1159, 0.1611, 0.7331], ["O", "8f", 0.1306, 0.4986, 0.7728], ["O", "8f", 0.1603, 0.0617, 0.4535], ["O", "8f", 0.2071, 0.4916, 0.5785], ["O", "8f", 0.2372, 0.1544, 0.1243], ["O", "8f", 0.2443, 0.3263, 0.3517]], "relaxed_in": "r²SCAN", "starting_structure": "a measured one from the Crystallography Open Database"}, "ground_state": {"method": "r²SCAN", "program": "our DFT code", "energy_above_hull_meV_per_atom": 0, "magnetic_order": "none"}, "notes_on_the_results": {"notes": ["Charges from +3 to +1 were calculated, in a supercell of 66 atoms whose images lie 8.4 Å apart. There, at one mean-value k-point, away from Γ, VASP relaxed 13 defect structures with PBEsol, and then, with r²SCAN, the best at each charge that the defect held. A relaxation stops, often at its first step in the second functional, once it is predicted to gain under 4 meV more in the first or 8 meV in the second, and that gain is counted. One that runs out of steps may have up to 50 meV left. The size correction (after Kumagai and Oba) uses a static permittivity of 8.3 to 11.3 by axis. Of three sites it is on the one that is lowest at a charge of +3, by 0.06 and 0.32 eV in PBEsol. Its other charges were started only there, and on another site its levels may differ.", "VASP then ran HSE06 on three of the defect's structures and on the perfect cell, with the atoms held. Those are the states that were stable in r²SCAN or might become so, and the hybrid hasn't tested any other charge. The valence-band top is the perfect cell's highest level, moved by r²SCAN's step from its k-point to the true top, and the gap of 4.2 eV is HSE06's by our DFT code.", "The study in r²SCAN has these doubts. At a charge of +3, but for the move of the valence-band top to HSE06's, holes are bound hardly more deeply than in the perfect crystal, if at all, and may lie on the host. So that charge isn't counted. Whether a charge more positive than +1 is stable isn't known, since that turns on an energy that this method can't give. No charge more negative than +1 was calculated. The defect may rearrange again to take more carriers, so which of those are stable isn't known. The hybrid ran only on its structures, so a level beside a charge of +3 and 0 isn't settled here either.", "As the Fermi level rises through the gap, the defect's charge seems to go from +3 to +1, then 0. (+3/+1) isn't settled, and came out 1.10 eV above the valence-band top and 3.09 eV below the conduction-band bottom. It takes more than one electron at once (negative U), and there the charge +2 lies 0.15 eV higher. (+1/0) is shallow: no supercell had that charge, and a hydrogen-like model with a calculated band mass of 0.33 free-electron masses binds it by roughly 0.052 eV. No negative state was found to be stable in the gap.", "Counting from the valence-band top, the study from r²SCAN's energies, in the same gap, has (+3/+1) at 1.08 eV; (+1/0) shallow, about 0.052 eV from the conduction-band bottom by a hydrogen-like model. Not all of that study's levels are settled.", "At a charge of +3, it has 5 O at 1.76 to 1.89 Å, where Zn had 5 O at 1.96 to 2.07 Å. At a charge of +1, it has 5 O at 1.94 to 2.22 Å, where Zn had 5 O at 1.96 to 2.07 Å.", "No run was made at a charge of 0, so a deeper state there isn't ruled out. No run was made at a negative charge, since the search stops where PBEsol shows no level of the defect's own for more electrons, so such a state isn't ruled out. No search was made for a distortion that traps its electron on the host's atoms, and one so light is taken to stay free.", "HSE06 often makes so wide a gap too narrow, by a few tenths of an eV or, in the widest, by over 2 eV, so levels may lie further from one edge or both than is given, and one just inside the true gap may be missed."], "on_the_method": {"known_error": "This sort of defect wasn't checked systematically, but donors' levels deeper than 0.1 eV were 0.3 eV from measured ones on average, and anion vacancies' 0.5 eV."}}, "run_times": {"this_property": ["Our DFT code, r²SCAN single point (66 atoms, 15 k-points): 12 s on 16 vCPUs (AMD EPYC).", "Our DFT code, HSE06 single point with band energies (66 atoms, 9 k-points, bands at 1 k-point): 3.9 min on 32 vCPUs (AMD EPYC).", "Our DFT code, r²SCAN single point with band energies (66 atoms, 30 k-points, bands at 4 k-points): 25 s on 16 vCPUs (AMD EPYC).", "Our DFT code, r²SCAN DFPT Γ-point phonons, permittivity and Born charges with their ground state (66 atoms, 30 k-points, further k-points of its own for the field's response): 12 min on 16 vCPUs (AMD EPYC).", "pydefect, finite-size charge corrections, 19 runs: 1 to 3 s each on 4 vCPUs (AMD EPYC), summing to 40 s.", "Its runs, timed or not, include those on the perfect crystal, and the semilocal search for the defect's structures."]}}